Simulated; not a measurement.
{"formula": "HfZr2Pd4Sb4", "space_group": "I-42m", "property": "Seebeck coefficient against doping and temperature", "of": {"carriers": "holes"}, "method": {"name": "Boltzmann equation at a constant relaxation time, on HSE06's bands with spin–orbit coupling, as our own script fitted them to its levels and r²SCAN's", "program": "The DFT code and BoltzTraP2 26.3.1", "known_error": "In our tests on 16 doped crystals with gaps under 1 eV in r²SCAN, it missed 66 measured coefficients by 20 μV/K in the median, and nine in ten by under 70."}, "notes": ["BoltzTraP2 interpolated the bands from 193 k-points that symmetry leaves distinct, and misses further points near the edges by about 2 meV.", "In an intermetallic compound of a transition metal, HSE06 can make the gap far too wide.", "Each mass is that of one parabolic band with as many holes and the same conductivity or Seebeck coefficient. Those are of the holes alone, and count the undoped crystal's own among them.", "The values without an axis are for grains of all orientations side by side.", "While one sign of carrier conducts, the coefficient depends on how the relaxation time changes with energy, and not on its length. The second set of values has scattering in proportion to the density of states, which in doped crystals missed measurements by more, nearly always falling short, and sometimes had the wrong sign.", "The highest power factor is sought among the dopings of 10¹⁷ to 10²¹ per cm³ that give the coefficient the carriers' own sign, and leave the Fermi level within 0.5 eV of the gap.", "Doping only moves the Fermi level in the static crystal's bands, which is crude at 10²¹ per cm³. Phonon drag and polarons are left out, and whether the crystal can be so doped or so heated isn't calculated."], "caution": "Some of these results are doubtful; see the notes after them.", "values": {"net_doping_per_cm3": [1e+18, 1e+19, 1e+20, 1e+21], "seebeck_coefficient_microvolt_per_K": {"300 K": [502, 313, 172, 65], "600 K": [654, 459, 273, 112], "900 K": [248, 507, 326, 144]}, "seebeck_coefficient_with_scattering_by_density_of_states_microvolt_per_K": {"300 K": [382, 194, 58, 37], "600 K": [516, 329, 157, 62], "900 K": [-168, 366, 226, 86]}, "seebeck_coefficient_by_axis_microvolt_per_K": {"a": {"300 K": [512, 324, 181, 64], "600 K": [660, 464, 276, 108], "900 K": [283, 507, 324, 139]}, "c": {"300 K": [481, 291, 147, 72], "600 K": [639, 445, 264, 124], "900 K": [162, 505, 330, 159]}}, "conductivity_over_relaxation_time_1e18_per_ohm_m_s": {"300 K": [0.046, 0.45, 4.2, 36], "600 K": [0.039, 0.39, 3.8, 34], "900 K": [0.075, 0.35, 3.4, 31]}, "conductivity_over_relaxation_time_by_axis_1e18_per_ohm_m_s": {"a": {"300 K": [0.046, 0.46, 4.5, 42], "600 K": [0.043, 0.43, 4.2, 38], "900 K": [0.08, 0.39, 3.8, 34]}, "c": {"300 K": [0.045, 0.43, 3.6, 26], "600 K": [0.032, 0.32, 3.0, 26], "900 K": [0.065, 0.28, 2.7, 25]}}, "undoped_seebeck_coefficient_microvolt_per_K": {"600 K": -128, "900 K": -81}, "undoped_seebeck_coefficient_with_scattering_by_density_of_states_microvolt_per_K": {"600 K": -530, "900 K": -337}, "undoped_seebeck_coefficient_by_axis_microvolt_per_K": {"a": {"600 K": -121, "900 K": -36}, "c": {"600 K": -147, "900 K": -183}}, "undoped_conductivity_over_relaxation_time_1e18_per_ohm_m_s": {"600 K": 0.0026, "900 K": 0.071}, "undoped_conductivity_over_relaxation_time_by_axis_1e18_per_ohm_m_s": {"a": {"600 K": 0.0028, "900 K": 0.074}, "c": {"600 K": 0.002, "900 K": 0.065}}, "undoped_carriers_of_each_sign_per_cm3": {"600 K": 2.5e+16, "900 K": 8.4e+17}, "fermi_level_below_the_valence_band_top_eV": {"300 K": [-0.07, -0.01, 0.07, 0.22], "600 K": [-0.23, -0.11, 0.02, 0.2], "900 K": [-0.39, -0.24, -0.05, 0.17]}, "conductivity_mass_in_electron_masses": {"300 K": [0.62, 0.62, 0.68, 0.77], "600 K": [0.72, 0.72, 0.74, 0.82], "900 K": [0.81, 0.81, 0.82, 0.92]}, "seebeck_mass_in_electron_masses": {"300 K": [1.1, 1.1, 1.6, 2.2], "600 K": [1.8, 1.8, 1.9, 2.1], "900 K": [1.9, 1.9, 1.9, 1.9]}, "highest_power_factor_over_relaxation_time_1e10_W_per_m_K2_s": {"300 K": 18, "600 K": 46, "900 K": 65}, "doping_at_that_power_factor_per_cm3": {"300 K": 4e+20, "600 K": 6e+20, "900 K": 8e+20}, "seebeck_coefficient_at_that_power_factor_microvolt_per_K": {"300 K": 102, "600 K": 143, "900 K": 165}, "gap_of_these_bands_eV": 0.77}, "structure": {"cell": {"a": 6.337, "c": 12.507}, "sites": [["Hf", "2a", 0, 0, 0], ["Zr", "4d", 0, 0.5, 0.25], ["Pd", "8i", 0.2389, 0.2389, 0.128], ["Sb", "4c", 0, 0.5, 0], ["Sb", "4e", 0, 0, 0.2605]], "relaxed_in": "r²SCAN", "starting_structure": "a calculated one from the Open Quantum Materials Database"}, "ground_state": {"method": "r²SCAN", "program": "dft", "energy_above_hull_meV_per_atom": 0, "magnetic_order": "none"}, "notes_on_the_results": {"notes": ["The bands are r²SCAN's, corrected by a fit to HSE06's own levels at 35 k-points. Near the edges the fit misses a point that is left out of it by about 3 meV, on average.", "The bands have a gap of 0.77 eV, against a gap of 0.65 eV in r²SCAN with spin–orbit coupling. HSE06 was made self-consistent on a thin k-mesh, which can widen a narrow gap by about 0.05 eV.", "Within 0.3 eV of their top, the valence bands have maxima at Γ (one valley), at Γ (one valley, 0.05 eV lower), at the zone-boundary point k = (0.5, 0.5, 0) (one valley, in one spin–orbit branch, 0.10 eV lower), at the zone-boundary point k = (0.5, 0.5, 0) (2 valleys, in one spin–orbit branch, 0.10 eV lower) and further off at other points. Here k is in the reciprocal axes of the conventional cell. Valleys with a barrier of under 15 meV between them count as one. Where the coupling parts the spins, a valley that is named for a point may lie beside it.", "The undoped crystal's own electrons and holes change the coefficient by 10 μV/K or more up to 10¹⁹ per cm³ at 900 K, and the second set's often at heavier doping and lower temperature too. Those values hang on the gap, and on giving electrons and holes the same relaxation time.", "The undoped values hang on the gap, and the coefficient above all on the assumption that electrons and holes have the same relaxation time. At 600 K they hold only for a perfect crystal, since a real one's defects can outnumber so few carriers. At 300 K the gap is too wide for the sums to give them.", "The remaining notes are on the crystal's structure and ground state.", "Without spin–orbit coupling, a narrow gap in r²SCAN of a compound of Sb, Te, Hg or Tl can be too wide as well as too narrow."]}, "run_times": {"this_property": ["r²SCAN+SOC single point with band energies, 8 runs (11 atoms, 75 k-points): from 17 s (bands at 3 k-points) to 54 s (bands at 54 k-points) on 16 vCPUs (AMD EPYC), summing to 4.6 min.", "Gaussian-process model of a hybrid's correction to the bands, 3 runs: 1 to 2 s each on 4 vCPUs (AMD EPYC), summing to 5 s.", "HSE06+SOC single point with band energies, 3 runs (11 atoms, 16 k-points, light settings): from 81 s (bands at 9 k-points) to 1.9 min (bands at 12 k-points) on 32 vCPUs (AMD EPYC), summing to 4.6 min.", "BoltzTraP2, band interpolation and Boltzmann transport (11 atoms, 20 bands, 193 irreducible k-points): 6 s on 4 vCPUs (AMD EPYC).", "BoltzTraP2, band interpolation and search for valleys (11 atoms, 20 bands, 193 irreducible k-points): 3 s on 4 vCPUs (AMD EPYC).", "Together these used 3.7 vCPU-hours."]}}